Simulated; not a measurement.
{"formula": "AgNi(O2)2", "space_group": "P-1", "property": "plasma frequency and Fermi velocity", "method": {"name": "r²SCAN+U (U = 2.4 eV on Ni)", "program": "The DFT code and BoltzTraP2 26.3.1", "known_error": "In our tests on 28 metals, its plasma frequencies missed the measured ones by 13% in the median and were mostly too high, most of all in the magnets Fe and FeSn, at 1.7 and 2.6 times the measured."}, "notes": ["BoltzTraP2 interpolated the bands from 2476 irreducible k-points. The sums over the Fermi surface are at 300 K, without spin–orbit coupling. The plasma frequency is Drude's, unscreened. All electrons are taken to have one mean free path λ, which isn't calculated. Correlations that make electrons heavier are left out.", "These figures depend on the U, and this method can leave a real Mott insulator metallic.", "These are the figures of the magnetic order that is given, and can change much with that order.", "The remaining notes are on the crystal's structure and ground state.", "r²SCAN+U can choose the wrong magnetic order, or give one to a crystal that really has none."], "caution": "The crystal's structure or ground state is in some doubt; see the notes after the results.", "values": {"plasma_frequency_eV": 2.5, "rms_fermi_velocity_1e5_m_per_s": 3.04, "resistivity_times_mean_free_path_1e-16_ohm_m2": 24.7, "lowest_plasma_frequency_eV": 0.64, "highest_plasma_frequency_eV": 3.06, "resistivity_times_mean_free_path_along_best_axis_1e-16_ohm_m2": 16.6, "resistivity_times_mean_free_path_along_worst_axis_1e-16_ohm_m2": 311}, "structure": {"cell": {"a": 4.973, "b": 4.996, "c": 5.866, "alpha": 74.03, "beta": 67.68, "gamma": 89.39}, "sites": [["Ag", "2i", 0.0975, 0.3727, 0.2441], ["Ni", "2i", 0.4054, 0.1205, 0.7474], ["O", "2i", 0.0221, 0.2178, 0.7178], ["O", "2i", 0.2326, 0.9809, 0.1492], ["O", "2i", 0.3702, 0.7521, 0.6484], ["O", "2i", 0.4709, 0.5102, 0.7756]], "relaxed_in": "r²SCAN+U (U = 2.4 eV on Ni)", "starting_structure": "a calculated one from the Alexandria database"}, "ground_state": {"method": "r²SCAN+U", "program": "dft", "energy_above_hull_meV_per_atom": 158, "magnetic_order": "antiferromagnetic"}, "notes_on_the_results": {"notes": ["The plasma frequency is 3.06 eV at 18° from a, 2.99 at 17° from b and 0.64 normal to the ab plane, with a root mean square of 2.50. On their own k-mesh, these sums have 0.28 states per eV and atom at the Fermi level.", "The resistivity times λ is 16.6 × 10⁻¹⁶ Ω m² at 23° from [1−10], 17.2 at 22° from b and 311 normal to the ab plane, with a harmonic mean of 24.7.", "The remaining notes are on the crystal's structure and ground state.", "The crystal comes out as a metal with its U, which suits insulators: a U favours moments, and an order of charges or orbitals that would open a gap can be missed."]}, "run_times": {"this_property": ["r²SCAN+U single point with band energies, 9 runs (12 atoms, 768 k-points, spin-polarised): from 63 s (bands at 423 k-points) to 98 s (bands at 619 k-points) on 16 vCPUs (AMD EPYC), summing to 13 min.", "BoltzTraP2, band interpolation and Boltzmann transport, 3 runs (12 atoms, 6 bands): from 4 s (322 irreducible k-points) to 30 s (2,476 irreducible k-points) on 4 vCPUs (AMD EPYC), summing to 40 s.", "Together these used 3.5 vCPU-hours."]}}